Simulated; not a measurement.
{"material": "A free film of polar orthorhombic (Pca2₁) ZrO2 with (011) faces, 7 layers of cations thick, at its crystal's own lattice, bare", "series": ["A free film of polar orthorhombic (Pca2₁) ZrO2 with (011) faces, at its crystal's own lattice, bare. What changes is the thickness.", "A free film of a compound in the phase polar orthorhombic (Pca2₁) with (011) faces, 7 layers of cations thick, at its crystal's own lattice, bare. What changes is the compound.", "A free film of ZrO2 with faces that come from the fluorite cube's {110}, 7 layers of cations thick, at its crystal's own lattice, bare. What changes is the phase and its face."], "method": "Plane-wave PAW DFT in VASP 6.6.1, with static nuclei and a 600 eV cutoff, on a neutral periodic film of Zr14O28 with 14 Å of vacuum and a dipole correction. It was cut from the crystal's r²SCAN+rVV10 structure (indexed on a cell of 5.273, 5.062 and 5.085 Å at 90.0°, 90.0° and 90.0°), with a face of 5.273 × 7.175 Å at 90.0°. Energies are on a 2×1 k-mesh that is shifted off Γ. Levels are on a 2×2 one with Γ, which can miss a band's edge, and so are HSE06's energies, as differences from r²SCAN+rVV10's. One-shot HSE06 is HSE06's energy and levels on r²SCAN+rVV10's orbitals, without self-consistency. There is no vibrational energy, substrate or electrode. The learned potential PET-MAD, with an electrostatic term of ours, relaxed 538 arrangements of a face on 1 cut between the layers of cations, with the inside held, and then 33 whole films. It also relaxed 5 starts made from the forms that like films take at another thickness or strain, in a smaller cell or in a like compound. With steps from PET-MAD, r²SCAN+rVV10 relaxed 2 structures, and this is the lowest that keeps the phase. The others ended -0.83 eV from it. No larger cell was searched, and no other phase unless this film or a like one fell into it. Every atom was free, with no symmetry. The other functionals' values are single points on that structure and on its crystal's. By our own marks, a film keeps its phase if at most a twentieth of its middle layers' bonds break, as few are new, and as vectors they lie within 0.35 Å of the crystal's on average. A bond that moves by over 1.2 Å counts as broken.", "known_errors": ["r²SCAN+rVV10's bare surface energies, as means over Wulff shapes, against 17 measured on oxides, nearly all by calorimetry on powders: 28% off on average (our mark is 25%), and 7 are too large in size; the changes between them are 79% off (mark 50%), and 37 of 49 go the right way. This missed our marks. The measurements disagree too: monoclinic ZrO2 has 3.45 J/m² by its heat of solution (Radha et al., 2009), and 1.93 by that of adsorbing water (Drazin and Castro, 2015).", "r²SCAN+rVV10's shifts of the outer atoms, against 18 from diffraction on TiO2, Al2O3, MgO and ZnO: 64% off on average (our mark is 40%), and 12 are too large in size; 16 of 18 have the right sign. This missed our marks.", "The crystals' ionisation energies in HSE06, one-shot or self-consistent, against 9 from photoemission on oxides and GaN: 7% off on average (our mark is 10%), and 3 are too large in size; the changes between them are 71% off (mark 50%), and 24 of 27 go the right way. This missed our marks.", "A search with twice the effort, from another seed, found a lower form, by over 0.02 J/m², in 0 of 40 bare films that keep their phase. The largest gain was 0.00 J/m², or 0% of their mean surface energy.", "The records give the forms so found, but a film with no such start may have missed as much.", "In PBEsol, Quantum ESPRESSO's energies for each area differ from VASP's by 1.1% on average, in 82 of our bare films.", "On average over the 319 of our bare ZrO2 films that had both, one-shot HSE06 differs from self-consistent HSE06 by 0.2% in the energy for each area, +0.05 eV (+0.6%) in the ionisation energy and +0.12 eV (+2.4%) in the gap."], "doubts": ["Some of these results are doubtful; see the notes after them."], "thickness_at_the_crystal's_density_nm": 1.26, "r²SCAN+rVV10_phase": "Of the 67 bonds that its middle has as cut, it has broken 0, and it has made 1 new. As vectors they lie 0.20 Å from the crystal's. The coordination there is 6.3. So it keeps its phase. It is only metastable, as another film that was found lies 0.83 eV a cell (59 meV per cation) lower in r²SCAN+rVV10, at the same lattice. Of the 67 bonds that that one's middle has as cut, it has broken 6, and it has made 6 new. As vectors they lie 0.55 Å from the crystal's. The coordination there is 6.2. So it has left its phase, as it was cut. Of the compound's crystals that we calculated, each turned and strained to fit, the nearest to its middle is tetragonal (P4₂/nmc), with the atoms a root-mean-square 0.28 Å off, and the next is cubic P-43m (the rhombohedral R3m phase before any strain), at 0.34 Å. That is no close fit.", "energies": {"about": "The film's energy over that of its crystal, for the area of its two faces, so it's their mean.", "excess_energy_J_per_m2": {"r²SCAN+rVV10": 1.95, "r²SCAN": 1.709, "PBEsol": 1.607, "LDA": 1.834, "one-shot HSE06": 1.596, "HSE06": 1.593, "spread_as_percent_of_the_main_value": 18}, "the_compound's_usual_phase": "monoclinic (P2₁/c)", "the_film's_energy_over_that_phase's_crystal_meV_per_cation": {"r²SCAN+rVV10": 692.6, "r²SCAN": 626.6, "PBEsol": 594.2, "LDA": 658.9, "one-shot HSE06": 600.8, "HSE06": 600.2}, "its_own_crystal's_part_of_that_meV_per_cation": {"r²SCAN+rVV10": 34.8, "r²SCAN": 50.0, "PBEsol": 52.3, "LDA": 40.1, "one-shot HSE06": 62.4, "HSE06": 62.7}}, "r²SCAN+rVV10_stress": {"about": "The film's stress beyond its crystal's, as the mean of its two faces. It's positive where a face would shrink, and x is along the cell's first axis.", "excess_stress_N_per_m": {"xx": -1.03, "yy": 2.67, "xy": -1.47}}, "r²SCAN+rVV10_polarisation": {"the_crystal's_bound_charge_by_formal_charges": "0.91 e on each face of the cell (39 μC/cm²), positive on the bottom", "cations'_mean_shift_against_the_anions_along_x_y_and_the_normal_A": {"in_the_crystal": [0.0, 0.205, -0.204], "in_the_film's_middle": [0.016, 0.202, -0.055]}, "about_that_shift": "The film's is the crystal's, plus the mean change in each middle cation's offset from the centre of the 8 anions that are its nearest in the unstrained crystal. ", "that_shift_in_the_middle_along_the_crystal's_as_percent_of_it": 63}, "levels_eV": {"the_top's_vacuum_over_the_bottom's": {"r²SCAN+rVV10": 1.62, "r²SCAN": 1.64, "PBEsol": 1.48, "LDA": 1.49, "HSE06": 1.78}, "about_the_edges": "Against the vacuum beside each face. The film's own edges are its last filled and first empty levels, wherever in the film they lie. The crystal's edges are those of the bulk, placed by the mean potential at the middle layers' cations, so they leave out surface states and confinement.", "the_film's_own_edges": {"r²SCAN+rVV10": {"top": {"ionisation_energy": 6.25, "electron_affinity": 3.51}, "bottom": {"ionisation_energy": 4.62, "electron_affinity": 1.89}, "gap": 2.74}, "one-shot HSE06": {"top": {"ionisation_energy": 7.0, "electron_affinity": 3.13}, "bottom": {"ionisation_energy": 5.37, "electron_affinity": 1.5}, "gap": 3.87}, "HSE06": {"top": {"ionisation_energy": 6.93, "electron_affinity": 3.33}, "bottom": {"ionisation_energy": 5.16, "electron_affinity": 1.56}, "gap": 3.6}}, "the_crystal's_edges": {"r²SCAN+rVV10": {"top": {"ionisation_energy": 7.05, "electron_affinity": 2.67}, "bottom": {"ionisation_energy": 5.43, "electron_affinity": 1.04}, "gap": 4.38}, "one-shot HSE06": {"top": {"ionisation_energy": 7.8, "electron_affinity": 2.19}, "bottom": {"ionisation_energy": 6.17, "electron_affinity": 0.57}, "gap": 5.61}, "HSE06": {"top": {"ionisation_energy": 7.83, "electron_affinity": 2.32}, "bottom": {"ionisation_energy": 6.05, "electron_affinity": 0.55}, "gap": 5.5}}}, "r²SCAN+rVV10_structure": {"about": "Coordinations are Hoppe's effective ones, with their weighted bond lengths. An anion's charge is Bader's, with its hydrogens'. A face's anions are those down to 1.2 Å under its outer layer of cations.", "space_group_within_0.05_A": "P1", "its_cut_leaves_two_like_faces": false, "the_crystal": {"coordination": 6.8, "bond_A": 2.148, "bader_charge_e": 2.68, "anions": ["4 O on 3 cations at 2.12 Å, -1.33 e", "4 O on 4 cations at 2.19 Å, -1.35 e"]}, "layers_of_cations_from_the_top": {"coordination": [5.3, 6.2, 6.5, 6.4, 6.2, 6.7, 5.3], "bond_A": [2.093, 2.138, 2.132, 2.133, 2.119, 2.153, 2.086], "bader_charge_e": [2.62, 2.66, 2.68, 2.68, 2.67, 2.67, 2.6]}, "spacings_between_them_A": [1.511, 1.956, 1.759, 1.76, 2.047, 1.358], "their_changes_from_the_crystal's_percent": [-15.8, 9.1, -1.9, -1.9, 14.1, -24.3], "each_face's_anions_and_any_foreign_ones_inside": {"top": ["2 O on 2 cations at 2.01 Å, -1.25 e", "3 O on 3 cations at 2.13 Å, -1.32 e"], "bottom": ["1 O on 2 cations at 2.02 Å, -1.29 e", "3 O on 3 cations at 2.15 Å, -1.33 e"]}, "cell_A": [[5.273, 0.0, 0.0], [0.0, 7.175, 0.0], [0.0, 0.0, 25.5]], "fractional_positions": {"O": "0.0963 0.2347 0.7263; 0.2236 0.7509 0.7080; 0.6350 0.1267 0.7021; 0.7533 0.7081 0.6999; 0.3526 0.4688 0.6514; 0.2596 0.0028 0.6358; 0.8571 0.4051 0.6351; 0.7737 0.9579 0.6240; 0.1476 0.7199 0.5797; 0.6373 0.6560 0.5671; 0.2228 0.2510 0.5632; 0.7231 0.2117 0.5558; 0.3480 0.9697 0.5078; 0.8557 0.9046 0.4942; 0.2762 0.5015 0.4926; 0.7751 0.4698 0.4870; 0.1394 0.2235 0.4396; 0.6303 0.1563 0.4225; 0.2188 0.7499 0.4192; 0.7141 0.7140 0.4145; 0.8475 0.4003 0.3605; 0.3178 0.4739 0.3546; 0.2801 0.0050 0.3510; 0.7831 0.9731 0.3438; 0.7122 0.6455 0.2898; 0.1975 0.7416 0.2818; 0.2678 0.2373 0.2762; 0.7865 0.2303 0.2737", "Zr": "0.0396 0.4921 0.6994; 0.9728 0.9846 0.6966; 0.4825 0.7460 0.6440; 0.5327 0.2202 0.6335; 0.0303 0.9950 0.5634; 0.9713 0.4825 0.5606; 0.4740 0.2418 0.4931; 0.5253 0.7285 0.4929; 0.0243 0.5017 0.4267; 0.9671 0.9837 0.4212; 0.4894 0.7414 0.3477; 0.5434 0.2300 0.3397; 0.0188 0.4746 0.2935; 0.0474 0.0076 0.2873"}}, "notes_on_the_results": {"doubts": ["By formal charges, the crystal's polarisation and any moved ions leave over 11 μC/cm² on each face. So its energy and stress include those of the field and the changed polarisation throughout it, and aren't its faces' own.", "Any faces with which it leaves its phase are passed over, so its faces needn't be those that it has at other thicknesses.", "No barrier towards the lower film was calculated, so this one may only rest on a shoulder on the way there."]}, "run_times": ["a crystal's r²SCAN+rVV10 relaxation in VASP, with steps from PET-MAD, 10 runs (12 to 24 atoms): 274 to 1,537 s each on 16 vCPUs (AMD EPYC, Intel Xeon).", "a search of the faces with the learned potential PET-MAD, 2 runs (42 atoms): 228 to 412 s each on 16 vCPUs (AMD EPYC, Intel Xeon).", "a film's r²SCAN+rVV10 relaxation in VASP, with steps from PET-MAD, 2 runs (42 atoms): 285 to 381 s each on 16 vCPUs (AMD EPYC, Intel Xeon).", "relaxations with the learned potential PET-MAD (42 atoms): 44 s on 8 vCPUs (AMD EPYC).", "a film's single points in VASP, in r²SCAN+rVV10, r²SCAN, PBEsol and the LDA, with Bader's charges by critic2 (42 atoms): 506 s on 16 vCPUs (AMD EPYC).", "a film's one-shot HSE06 single point in VASP, after one in r²SCAN+rVV10 (42 atoms): 697 s on 16 vCPUs (AMD EPYC).", "a film's HSE06 single point in VASP, after one in r²SCAN+rVV10 (42 atoms): 3,723 s on 32 vCPUs (Intel Xeon).", "a crystal's single points in VASP, in r²SCAN+rVV10, r²SCAN, PBEsol and the LDA, with Bader's charges by critic2 (12 atoms): 174 s on 8 vCPUs (AMD EPYC).", "a crystal's one-shot HSE06 single point in VASP, after one in r²SCAN+rVV10, 3 runs (12 atoms): 171 to 197 s each on 8 vCPUs (AMD EPYC).", "a crystal's HSE06 single point in VASP, after one in r²SCAN+rVV10, 3 runs (12 atoms): 850 to 1,197 s each on 32 vCPUs (AMD EPYC).", "a crystal's single points in VASP, in r²SCAN+rVV10, r²SCAN, PBEsol and the LDA, with Bader's charges by critic2, 2 runs (12 atoms): 179 to 240 s each on 16 vCPUs (AMD EPYC).", "a crystal's r²SCAN+rVV10 relaxation in VASP, with steps from PET-MAD, 2 runs (12 atoms): 330 to 446 s each on 8 vCPUs (Intel Xeon)."]}